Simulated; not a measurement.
{"series": "dissociative adsorption, as the crystal changes (reaction: PH₃(g) → PH₂* + H*; face: (110); cover of the other sites: none; site: two bonded surface atoms)", "what_changes": "the crystal", "about": "These values are gathered from the members' own records, and the series may have further members that aren't given here. A pair of members is compared in the methods that have both. The methods disagree on it if two put it in opposite orders, each by more than any stated margin, and it's otherwise too close to tell if one is within that margin. Signs are counted likewise. A percentage is null where the mean size is within the margin. Agreement between methods doesn't show that they're right.", "quantities": [{"quantity": "the barrier from the lowest earlier minimum on the surface to the saddle, in eV", "methods_and_checks": ["Plane-wave PAW DFT on slabs in the DFT code, with no zero-point terms. A learned potential proposed the structures, r²SCAN+rVV10 converged them, and any other method is a single point on those. This sort of step missed our check against measurements. Against 3 measured activation energies of hydrides' and HCl's sticking on Si(001) and Ge(001), with zero-point terms added and the lowest of our mechanisms for each, r²SCAN+rVV10 was off by 0.33 eV on average (98% of their mean size), and too low in each. On the same structures the error was 0.26 eV (77%) in HSE06-D3(BJ), 0.21 eV (62%) in rev-vdW-DF2, 0.19 eV (57%) in RPBE. An apparent activation energy of sticking is only a rough measure of the saddle's energy from the gas. RPBE has no dispersion term, so can put a state that dispersion binds, as it does a large adsorbed molecule, far too high. The methods' agreement is therefore also counted without it."], "members": [{"member": "AlAs, at two bonded surface atoms (bare Al and bare As)", "r²SCAN+rVV10": 1.38, "HSE06-D3(BJ)": 1.44, "rev-vdW-DF2": 1.33, "RPBE": 1.33, "ωB97M-V": 1.68}, {"member": "AlSb, at two bonded surface atoms (bare Al and bare Sb)", "r²SCAN+rVV10": 1.35, "HSE06-D3(BJ)": 1.46, "rev-vdW-DF2": 1.23, "RPBE": 1.23, "ωB97M-V": 1.66}, {"member": "Al₀.₅Ga₀.₅As, at two bonded surface atoms (bare Ga and bare As)", "r²SCAN+rVV10": 1.39, "HSE06-D3(BJ)": 1.45, "rev-vdW-DF2": 1.37, "RPBE": 1.36, "ωB97M-V": 1.7}, {"member": "GaAs, at two bonded surface atoms (bare Ga and bare As)", "r²SCAN+rVV10": 1.38, "HSE06-D3(BJ)": 1.44, "rev-vdW-DF2": 1.35, "RPBE": 1.34, "ωB97M-V": 1.69}, {"member": "GaSb, at two bonded surface atoms (bare Ga and bare Sb)", "note": "Its reaction energy is for the product in which PH₂ goes to the Sb atom and H to the Ga atom, and its other values are for a path on which PH₂ goes to the Ga atom and H to the Sb atom.", "r²SCAN+rVV10": 1.44, "HSE06-D3(BJ)": 1.53, "rev-vdW-DF2": 1.32, "RPBE": 1.33, "ωB97M-V": 1.72}, {"member": "InAs, at two bonded surface atoms (bare In and bare As)", "r²SCAN+rVV10": 1.38, "HSE06-D3(BJ)": 1.44, "rev-vdW-DF2": 1.36, "RPBE": 1.36, "ωB97M-V": 1.69}, {"member": "InSb, at two bonded surface atoms (bare In and bare Sb)", "r²SCAN+rVV10": 1.49, "HSE06-D3(BJ)": 1.55, "rev-vdW-DF2": 1.45, "RPBE": 1.47, "ωB97M-V": 1.77}, {"member": "In₀.₅Ga₀.₅As, at two bonded surface atoms (bare Ga and bare As)", "r²SCAN+rVV10": 1.33, "HSE06-D3(BJ)": 1.39, "rev-vdW-DF2": 1.3, "RPBE": 1.29, "ωB97M-V": 1.64}, {"member": "In₀.₅Ga₀.₅P, at two bonded surface atoms (bare Ga and bare P)", "r²SCAN+rVV10": 1.19, "HSE06-D3(BJ)": 1.25, "rev-vdW-DF2": 1.15, "RPBE": 1.13, "ωB97M-V": 1.52}], "agreement": {"margin": 0.03, "all methods but RPBE": {"on_each_member's_sign": {"agree": 9, "disagree": 0}, "on_each_pair's_order": {"agree": 18, "disagree": 3, "too_close_to_tell": 15}}, "all methods": {"on_each_member's_sign": {"agree": 9, "disagree": 0}, "on_each_pair's_order": {"agree": 18, "disagree": 3, "too_close_to_tell": 15}}, "HSE06-D3(BJ) against r²SCAN+rVV10": {"on_each_member's_sign": {"agree": 9, "disagree": 0}, "on_each_pair's_order": {"agree": 24, "disagree": 0, "too_close_to_tell": 12}, "mean_difference": 0.0689, "mean_absolute_difference_as_percent_of_the_mean_size": 5.0, "mean_absolute_difference_in_changes_between_members_as_percent_of_their_mean_size": 18.0}, "rev-vdW-DF2 against r²SCAN+rVV10": {"on_each_member's_sign": {"agree": 9, "disagree": 0}, "on_each_pair's_order": {"agree": 20, "disagree": 2, "too_close_to_tell": 14}, "mean_difference": -0.0522, "mean_absolute_difference_as_percent_of_the_mean_size": 3.8, "mean_absolute_difference_in_changes_between_members_as_percent_of_their_mean_size": 46.6}, "ωB97M-V against r²SCAN+rVV10": {"on_each_member's_sign": {"agree": 9, "disagree": 0}, "on_each_pair's_order": {"agree": 23, "disagree": 0, "too_close_to_tell": 13}, "mean_difference": 0.304, "mean_absolute_difference_as_percent_of_the_mean_size": 22.2, "mean_absolute_difference_in_changes_between_members_as_percent_of_their_mean_size": 19.3}, "RPBE against r²SCAN+rVV10": {"on_each_member's_sign": {"agree": 9, "disagree": 0}, "on_each_pair's_order": {"agree": 22, "disagree": 0, "too_close_to_tell": 14}, "mean_difference": -0.0544, "mean_absolute_difference_as_percent_of_the_mean_size": 4.0, "mean_absolute_difference_in_changes_between_members_as_percent_of_their_mean_size": 46.0}}}, {"quantity": "the largest rise on the whole way from the reactants to the products, any desorption included, in eV", "methods_and_checks": ["Plane-wave PAW DFT on slabs in the DFT code, with no zero-point terms. A learned potential proposed the structures, r²SCAN+rVV10 converged them, and any other method is a single point on those. This sort of step missed our check against measurements. Against 3 measured activation energies of hydrides' and HCl's sticking on Si(001) and Ge(001), with zero-point terms added and the lowest of our mechanisms for each, r²SCAN+rVV10 was off by 0.33 eV on average (98% of their mean size), and too low in each. On the same structures the error was 0.26 eV (77%) in HSE06-D3(BJ), 0.21 eV (62%) in rev-vdW-DF2, 0.19 eV (57%) in RPBE. An apparent activation energy of sticking is only a rough measure of the saddle's energy from the gas. RPBE has no dispersion term, so can put a state that dispersion binds, as it does a large adsorbed molecule, far too high. The methods' agreement is therefore also counted without it."], "members": [{"member": "AlAs, at two bonded surface atoms (bare Al and bare As)", "r²SCAN+rVV10": 1.38, "HSE06-D3(BJ)": 1.44, "rev-vdW-DF2": 1.33, "RPBE": 1.33, "ωB97M-V": 1.68}, {"member": "AlSb, at two bonded surface atoms (bare Al and bare Sb)", "r²SCAN+rVV10": 1.35, "HSE06-D3(BJ)": 1.46, "rev-vdW-DF2": 1.23, "RPBE": 1.23, "ωB97M-V": 1.66}, {"member": "Al₀.₅Ga₀.₅As, at two bonded surface atoms (bare Ga and bare As)", "r²SCAN+rVV10": 1.39, "HSE06-D3(BJ)": 1.45, "rev-vdW-DF2": 1.37, "RPBE": 1.36, "ωB97M-V": 1.7}, {"member": "GaAs, at two bonded surface atoms (bare Ga and bare As)", "r²SCAN+rVV10": 1.38, "HSE06-D3(BJ)": 1.44, "rev-vdW-DF2": 1.35, "RPBE": 1.34, "ωB97M-V": 1.69}, {"member": "GaSb, at two bonded surface atoms (bare Ga and bare Sb)", "note": "Its reaction energy is for the product in which PH₂ goes to the Sb atom and H to the Ga atom, and its other values are for a path on which PH₂ goes to the Ga atom and H to the Sb atom.", "r²SCAN+rVV10": 1.44, "HSE06-D3(BJ)": 1.53, "rev-vdW-DF2": 1.32, "RPBE": 1.33, "ωB97M-V": 1.72}, {"member": "InAs, at two bonded surface atoms (bare In and bare As)", "r²SCAN+rVV10": 1.38, "HSE06-D3(BJ)": 1.44, "rev-vdW-DF2": 1.36, "RPBE": 1.36, "ωB97M-V": 1.69}, {"member": "InSb, at two bonded surface atoms (bare In and bare Sb)", "r²SCAN+rVV10": 1.49, "HSE06-D3(BJ)": 1.55, "rev-vdW-DF2": 1.45, "RPBE": 1.47, "ωB97M-V": 1.77}, {"member": "In₀.₅Ga₀.₅As, at two bonded surface atoms (bare Ga and bare As)", "r²SCAN+rVV10": 1.33, "HSE06-D3(BJ)": 1.39, "rev-vdW-DF2": 1.3, "RPBE": 1.29, "ωB97M-V": 1.64}, {"member": "In₀.₅Ga₀.₅P, at two bonded surface atoms (bare Ga and bare P)", "r²SCAN+rVV10": 1.19, "HSE06-D3(BJ)": 1.25, "rev-vdW-DF2": 1.15, "RPBE": 1.13, "ωB97M-V": 1.52}], "agreement": {"margin": 0.03, "all methods but RPBE": {"on_each_member's_sign": {"agree": 9, "disagree": 0}, "on_each_pair's_order": {"agree": 18, "disagree": 3, "too_close_to_tell": 15}}, "all methods": {"on_each_member's_sign": {"agree": 9, "disagree": 0}, "on_each_pair's_order": {"agree": 18, "disagree": 3, "too_close_to_tell": 15}}, "HSE06-D3(BJ) against r²SCAN+rVV10": {"on_each_member's_sign": {"agree": 9, "disagree": 0}, "on_each_pair's_order": {"agree": 24, "disagree": 0, "too_close_to_tell": 12}, "mean_difference": 0.0689, "mean_absolute_difference_as_percent_of_the_mean_size": 5.0, "mean_absolute_difference_in_changes_between_members_as_percent_of_their_mean_size": 18.0}, "rev-vdW-DF2 against r²SCAN+rVV10": {"on_each_member's_sign": {"agree": 9, "disagree": 0}, "on_each_pair's_order": {"agree": 20, "disagree": 2, "too_close_to_tell": 14}, "mean_difference": -0.0522, "mean_absolute_difference_as_percent_of_the_mean_size": 3.8, "mean_absolute_difference_in_changes_between_members_as_percent_of_their_mean_size": 46.6}, "ωB97M-V against r²SCAN+rVV10": {"on_each_member's_sign": {"agree": 9, "disagree": 0}, "on_each_pair's_order": {"agree": 23, "disagree": 0, "too_close_to_tell": 13}, "mean_difference": 0.304, "mean_absolute_difference_as_percent_of_the_mean_size": 22.2, "mean_absolute_difference_in_changes_between_members_as_percent_of_their_mean_size": 19.3}, "RPBE against r²SCAN+rVV10": {"on_each_member's_sign": {"agree": 9, "disagree": 0}, "on_each_pair's_order": {"agree": 22, "disagree": 0, "too_close_to_tell": 14}, "mean_difference": -0.0544, "mean_absolute_difference_as_percent_of_the_mean_size": 4.0, "mean_absolute_difference_in_changes_between_members_as_percent_of_their_mean_size": 46.0}}}, {"quantity": "the saddle's energy from the gas, in eV", "methods_and_checks": ["Plane-wave PAW DFT on slabs in the DFT code, with no zero-point terms. A learned potential proposed the structures, r²SCAN+rVV10 converged them, and any other method is a single point on those. This sort of step missed our check against measurements. Against 3 measured activation energies of hydrides' and HCl's sticking on Si(001) and Ge(001), with zero-point terms added and the lowest of our mechanisms for each, r²SCAN+rVV10 was off by 0.33 eV on average (98% of their mean size), and too low in each. On the same structures the error was 0.26 eV (77%) in HSE06-D3(BJ), 0.21 eV (62%) in rev-vdW-DF2, 0.19 eV (57%) in RPBE. An apparent activation energy of sticking is only a rough measure of the saddle's energy from the gas. RPBE has no dispersion term, so can put a state that dispersion binds, as it does a large adsorbed molecule, far too high. The methods' agreement is therefore also counted without it."], "members": [{"member": "AlAs, at two bonded surface atoms (bare Al and bare As)", "r²SCAN+rVV10": 0.37, "HSE06-D3(BJ)": 0.29, "rev-vdW-DF2": 0.45, "RPBE": 0.89, "ωB97M-V": 0.71}, {"member": "AlSb, at two bonded surface atoms (bare Al and bare Sb)", "r²SCAN+rVV10": 0.36, "HSE06-D3(BJ)": 0.3, "rev-vdW-DF2": 0.38, "RPBE": 0.8, "ωB97M-V": 0.7}, {"member": "Al₀.₅Ga₀.₅As, at two bonded surface atoms (bare Ga and bare As)", "r²SCAN+rVV10": 0.56, "HSE06-D3(BJ)": 0.49, "rev-vdW-DF2": 0.69, "RPBE": 1.16, "ωB97M-V": 0.91}, {"member": "GaAs, at two bonded surface atoms (bare Ga and bare As)", "r²SCAN+rVV10": 0.56, "HSE06-D3(BJ)": 0.48, "rev-vdW-DF2": 0.69, "RPBE": 1.16, "ωB97M-V": 0.9}, {"member": "GaSb, at two bonded surface atoms (bare Ga and bare Sb)", "note": "Its reaction energy is for the product in which PH₂ goes to the Sb atom and H to the Ga atom, and its other values are for a path on which PH₂ goes to the Ga atom and H to the Sb atom.", "r²SCAN+rVV10": 0.64, "HSE06-D3(BJ)": 0.57, "rev-vdW-DF2": 0.69, "RPBE": 1.15, "ωB97M-V": 0.95}, {"member": "InAs, at two bonded surface atoms (bare In and bare As)", "r²SCAN+rVV10": 0.68, "HSE06-D3(BJ)": 0.62, "rev-vdW-DF2": 0.79, "RPBE": 1.21, "ωB97M-V": 1.0}, {"member": "InSb, at two bonded surface atoms (bare In and bare Sb)", "r²SCAN+rVV10": 0.83, "HSE06-D3(BJ)": 0.75, "rev-vdW-DF2": 0.92, "RPBE": 1.34, "ωB97M-V": 1.11}, {"member": "In₀.₅Ga₀.₅As, at two bonded surface atoms (bare Ga and bare As)", "r²SCAN+rVV10": 0.57, "HSE06-D3(BJ)": 0.49, "rev-vdW-DF2": 0.69, "RPBE": 1.14, "ωB97M-V": 0.92}, {"member": "In₀.₅Ga₀.₅P, at two bonded surface atoms (bare Ga and bare P)", "r²SCAN+rVV10": 0.39, "HSE06-D3(BJ)": 0.31, "rev-vdW-DF2": 0.48, "RPBE": 0.94, "ωB97M-V": 0.77}], "agreement": {"margin": 0.03, "all methods but RPBE": {"on_each_member's_sign": {"agree": 9, "disagree": 0}, "on_each_pair's_order": {"agree": 27, "disagree": 0, "too_close_to_tell": 9}}, "all methods": {"on_each_member's_sign": {"agree": 9, "disagree": 0}, "on_each_pair's_order": {"agree": 27, "disagree": 0, "too_close_to_tell": 9}}, "HSE06-D3(BJ) against r²SCAN+rVV10": {"on_each_member's_sign": {"agree": 9, "disagree": 0}, "on_each_pair's_order": {"agree": 30, "disagree": 0, "too_close_to_tell": 6}, "mean_difference": -0.0733, "mean_absolute_difference_as_percent_of_the_mean_size": 13.3, "mean_absolute_difference_in_changes_between_members_as_percent_of_their_mean_size": 5.1}, "rev-vdW-DF2 against r²SCAN+rVV10": {"on_each_member's_sign": {"agree": 9, "disagree": 0}, "on_each_pair's_order": {"agree": 27, "disagree": 0, "too_close_to_tell": 9}, "mean_difference": 0.0911, "mean_absolute_difference_as_percent_of_the_mean_size": 16.5, "mean_absolute_difference_in_changes_between_members_as_percent_of_their_mean_size": 23.5}, "ωB97M-V against r²SCAN+rVV10": {"on_each_member's_sign": {"agree": 9, "disagree": 0}, "on_each_pair's_order": {"agree": 29, "disagree": 0, "too_close_to_tell": 7}, "mean_difference": 0.334, "mean_absolute_difference_as_percent_of_the_mean_size": 60.7, "mean_absolute_difference_in_changes_between_members_as_percent_of_their_mean_size": 17.5}, "RPBE against r²SCAN+rVV10": {"on_each_member's_sign": {"agree": 9, "disagree": 0}, "on_each_pair's_order": {"agree": 27, "disagree": 0, "too_close_to_tell": 9}, "mean_difference": 0.537, "mean_absolute_difference_as_percent_of_the_mean_size": 97.4, "mean_absolute_difference_in_changes_between_members_as_percent_of_their_mean_size": 31.9}}}, {"quantity": "the adsorption energy, in eV", "methods_and_checks": ["Plane-wave PAW DFT on slabs in the DFT code, with no zero-point terms. A learned potential proposed the structures, r²SCAN+rVV10 converged them, and any other method is a single point on those. This sort of step missed our check against measurements. Against 3 measured activation energies of hydrides' and HCl's sticking on Si(001) and Ge(001), with zero-point terms added and the lowest of our mechanisms for each, r²SCAN+rVV10 was off by 0.33 eV on average (98% of their mean size), and too low in each. On the same structures the error was 0.26 eV (77%) in HSE06-D3(BJ), 0.21 eV (62%) in rev-vdW-DF2, 0.19 eV (57%) in RPBE. An apparent activation energy of sticking is only a rough measure of the saddle's energy from the gas. RPBE has no dispersion term, so can put a state that dispersion binds, as it does a large adsorbed molecule, far too high. The methods' agreement is therefore also counted without it."], "members": [{"member": "AlAs, at two bonded surface atoms (bare Al and bare As)", "r²SCAN+rVV10": -1.01, "HSE06-D3(BJ)": -1.16, "rev-vdW-DF2": -0.88, "RPBE": -0.44, "ωB97M-V": -0.97}, {"member": "AlSb, at two bonded surface atoms (bare Al and bare Sb)", "r²SCAN+rVV10": -0.99, "HSE06-D3(BJ)": -1.15, "rev-vdW-DF2": -0.85, "RPBE": -0.43, "ωB97M-V": -0.96}, {"member": "Al₀.₅Ga₀.₅As, at two bonded surface atoms (bare Ga and bare As)", "r²SCAN+rVV10": -0.83, "HSE06-D3(BJ)": -0.96, "rev-vdW-DF2": -0.68, "RPBE": -0.2, "ωB97M-V": -0.79}, {"member": "GaAs, at two bonded surface atoms (bare Ga and bare As)", "r²SCAN+rVV10": -0.82, "HSE06-D3(BJ)": -0.96, "rev-vdW-DF2": -0.65, "RPBE": -0.18, "ωB97M-V": -0.78}, {"member": "GaSb, at two bonded surface atoms (bare Ga and bare Sb)", "note": "Its reaction energy is for the product in which PH₂ goes to the Sb atom and H to the Ga atom, and its other values are for a path on which PH₂ goes to the Ga atom and H to the Sb atom.", "r²SCAN+rVV10": -0.8, "HSE06-D3(BJ)": -0.96, "rev-vdW-DF2": -0.63, "RPBE": -0.19, "ωB97M-V": -0.78}, {"member": "InAs, at two bonded surface atoms (bare In and bare As)", "r²SCAN+rVV10": -0.7, "HSE06-D3(BJ)": -0.82, "rev-vdW-DF2": -0.57, "RPBE": -0.15, "ωB97M-V": -0.69}, {"member": "InSb, at two bonded surface atoms (bare In and bare Sb)", "r²SCAN+rVV10": -0.66, "HSE06-D3(BJ)": -0.8, "rev-vdW-DF2": -0.53, "RPBE": -0.13, "ωB97M-V": -0.67}, {"member": "In₀.₅Ga₀.₅As, at two bonded surface atoms (bare Ga and bare As)", "r²SCAN+rVV10": -0.76, "HSE06-D3(BJ)": -0.9, "rev-vdW-DF2": -0.61, "RPBE": -0.14, "ωB97M-V": -0.72}, {"member": "In₀.₅Ga₀.₅P, at two bonded surface atoms (bare Ga and bare P)", "r²SCAN+rVV10": -0.8, "HSE06-D3(BJ)": -0.93, "rev-vdW-DF2": -0.67, "RPBE": -0.19, "ωB97M-V": -0.76}], "agreement": {"margin": 0.03, "all methods but RPBE": {"on_each_member's_sign": {"agree": 9, "disagree": 0}, "on_each_pair's_order": {"agree": 25, "disagree": 0, "too_close_to_tell": 11}}, "all methods": {"on_each_member's_sign": {"agree": 9, "disagree": 0}, "on_each_pair's_order": {"agree": 23, "disagree": 0, "too_close_to_tell": 13}}, "HSE06-D3(BJ) against r²SCAN+rVV10": {"on_each_member's_sign": {"agree": 9, "disagree": 0}, "on_each_pair's_order": {"agree": 27, "disagree": 0, "too_close_to_tell": 9}, "mean_difference": -0.141, "mean_absolute_difference_as_percent_of_the_mean_size": 17.2, "mean_absolute_difference_in_changes_between_members_as_percent_of_their_mean_size": 11.9}, "rev-vdW-DF2 against r²SCAN+rVV10": {"on_each_member's_sign": {"agree": 9, "disagree": 0}, "on_each_pair's_order": {"agree": 28, "disagree": 0, "too_close_to_tell": 8}, "mean_difference": 0.144, "mean_absolute_difference_as_percent_of_the_mean_size": 17.6, "mean_absolute_difference_in_changes_between_members_as_percent_of_their_mean_size": 14.0}, "ωB97M-V against r²SCAN+rVV10": {"on_each_member's_sign": {"agree": 9, "disagree": 0}, "on_each_pair's_order": {"agree": 27, "disagree": 0, "too_close_to_tell": 9}, "mean_difference": 0.0278, "mean_absolute_difference_as_percent_of_the_mean_size": 3.7, "mean_absolute_difference_in_changes_between_members_as_percent_of_their_mean_size": 14.0}, "RPBE against r²SCAN+rVV10": {"on_each_member's_sign": {"agree": 9, "disagree": 0}, "on_each_pair's_order": {"agree": 25, "disagree": 0, "too_close_to_tell": 11}, "mean_difference": 0.591, "mean_absolute_difference_as_percent_of_the_mean_size": 72.2, "mean_absolute_difference_in_changes_between_members_as_percent_of_their_mean_size": 34.6}}}, {"quantity": "the reaction energy, in eV", "methods_and_checks": ["Plane-wave PAW DFT on slabs in the DFT code, with no zero-point terms. A learned potential proposed the structures, r²SCAN+rVV10 converged them, and any other method is a single point on those. This sort of step missed our check against measurements. Against 3 measured activation energies of hydrides' and HCl's sticking on Si(001) and Ge(001), with zero-point terms added and the lowest of our mechanisms for each, r²SCAN+rVV10 was off by 0.33 eV on average (98% of their mean size), and too low in each. On the same structures the error was 0.26 eV (77%) in HSE06-D3(BJ), 0.21 eV (62%) in rev-vdW-DF2, 0.19 eV (57%) in RPBE. An apparent activation energy of sticking is only a rough measure of the saddle's energy from the gas. RPBE has no dispersion term, so can put a state that dispersion binds, as it does a large adsorbed molecule, far too high. The methods' agreement is therefore also counted without it."], "members": [{"member": "AlAs, at two bonded surface atoms (bare Al and bare As)", "r²SCAN+rVV10": -0.66, "HSE06-D3(BJ)": -0.81, "rev-vdW-DF2": -0.55, "RPBE": -0.13, "ωB97M-V": -0.64}, {"member": "AlSb, at two bonded surface atoms (bare Al and bare Sb)", "r²SCAN+rVV10": -0.55, "HSE06-D3(BJ)": -0.71, "rev-vdW-DF2": -0.45, "RPBE": -0.06, "ωB97M-V": -0.57}, {"member": "Al₀.₅Ga₀.₅As, at two bonded surface atoms (bare Ga and bare As)", "r²SCAN+rVV10": -0.54, "HSE06-D3(BJ)": -0.68, "rev-vdW-DF2": -0.39, "RPBE": 0.06, "ωB97M-V": -0.53}, {"member": "GaAs, at two bonded surface atoms (bare Ga and bare As)", "r²SCAN+rVV10": -0.56, "HSE06-D3(BJ)": -0.71, "rev-vdW-DF2": -0.4, "RPBE": 0.05, "ωB97M-V": -0.55}, {"member": "GaSb, at two bonded surface atoms (bare Ga and bare Sb)", "note": "Its reaction energy is for the product in which PH₂ goes to the Sb atom and H to the Ga atom, and its other values are for a path on which PH₂ goes to the Ga atom and H to the Sb atom.", "r²SCAN+rVV10": -0.42, "HSE06-D3(BJ)": -0.56, "rev-vdW-DF2": -0.29, "RPBE": 0.17, "ωB97M-V": -0.44}, {"member": "InAs, at two bonded surface atoms (bare In and bare As)", "r²SCAN+rVV10": -0.47, "HSE06-D3(BJ)": -0.61, "rev-vdW-DF2": -0.34, "RPBE": 0.05, "ωB97M-V": -0.49}, {"member": "InSb, at two bonded surface atoms (bare In and bare Sb)", "r²SCAN+rVV10": -0.22, "HSE06-D3(BJ)": -0.37, "rev-vdW-DF2": -0.12, "RPBE": 0.24, "ωB97M-V": -0.27}, {"member": "In₀.₅Ga₀.₅As, at two bonded surface atoms (bare Ga and bare As)", "r²SCAN+rVV10": -0.51, "HSE06-D3(BJ)": -0.66, "rev-vdW-DF2": -0.36, "RPBE": 0.08, "ωB97M-V": -0.5}, {"member": "In₀.₅Ga₀.₅P, at two bonded surface atoms (bare Ga and bare P)", "r²SCAN+rVV10": -0.8, "HSE06-D3(BJ)": -0.95, "rev-vdW-DF2": -0.68, "RPBE": -0.21, "ωB97M-V": -0.79}], "agreement": {"margin": 0.03, "all methods but RPBE": {"on_each_member's_sign": {"agree": 9, "disagree": 0}, "on_each_pair's_order": {"agree": 31, "disagree": 0, "too_close_to_tell": 5}}, "all methods": {"on_each_member's_sign": {"agree": 3, "disagree": 6}, "on_each_pair's_order": {"agree": 28, "disagree": 0, "too_close_to_tell": 8}}, "HSE06-D3(BJ) against r²SCAN+rVV10": {"on_each_member's_sign": {"agree": 9, "disagree": 0}, "on_each_pair's_order": {"agree": 32, "disagree": 0, "too_close_to_tell": 4}, "mean_difference": -0.148, "mean_absolute_difference_as_percent_of_the_mean_size": 28.1, "mean_absolute_difference_in_changes_between_members_as_percent_of_their_mean_size": 4.0}, "rev-vdW-DF2 against r²SCAN+rVV10": {"on_each_member's_sign": {"agree": 9, "disagree": 0}, "on_each_pair's_order": {"agree": 31, "disagree": 0, "too_close_to_tell": 5}, "mean_difference": 0.128, "mean_absolute_difference_as_percent_of_the_mean_size": 24.3, "mean_absolute_difference_in_changes_between_members_as_percent_of_their_mean_size": 14.7}, "ωB97M-V against r²SCAN+rVV10": {"on_each_member's_sign": {"agree": 9, "disagree": 0}, "on_each_pair's_order": {"agree": 31, "disagree": 0, "too_close_to_tell": 5}, "mean_difference": -0.00556, "mean_absolute_difference_as_percent_of_the_mean_size": 3.6, "mean_absolute_difference_in_changes_between_members_as_percent_of_their_mean_size": 14.1}, "RPBE against r²SCAN+rVV10": {"on_each_member's_sign": {"agree": 3, "disagree": 6}, "on_each_pair's_order": {"agree": 28, "disagree": 0, "too_close_to_tell": 8}, "mean_difference": 0.553, "mean_absolute_difference_as_percent_of_the_mean_size": 105.3, "mean_absolute_difference_in_changes_between_members_as_percent_of_their_mean_size": 34.7}}}]}